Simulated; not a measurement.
{"formula": "C12H14FeN2O2S2", "space_group": "P-1", "property": "electric field gradients and quadrupole couplings", "method": {"name": "r²SCAN+rVV10", "program": "dft", "known_error": "In our tests on 74 crystals, 83 quadrupole couplings of various elements lay typically 10% from the measured ones, and within 25% four times in five, though small ones can be far off."}, "notes": ["The gradients are for atoms at rest. Vzz is the tensor's principal value of largest size. A coupling is the size of eQVzz/h, for the isotope's tabulated quadrupole moment Q (Stone, IAEA, INDC(NDS)-0833, 2021). A site's number counts its element's sites in the structure's order.", "Our tests had no ²H, and no ¹⁴N in a molecule. Where water or a CH₃, NH₃ or NH₄ group turns, a measured coupling is an average, and can be far smaller.", "The remaining notes are on the crystal's structure and ground state.", "In a crystal of molecules, the gap in r²SCAN+rVV10 was typically 35 to 45% narrower than by G₀W₀ in our tests."], "caution": "Some of these results are doubtful; see the notes after them.", "values": {"sites": {"N1": {"Vzz_1e21_V_per_m2": -5.29, "asymmetry": 0.07, "Vzz_axis": "at 57° to its shortest bond (to C)", "isotope": "14N", "quadrupole_coupling_size_MHz": 2.61, "highest_NQR_line_MHz": 2.01}, "N2": {"Vzz_1e21_V_per_m2": -6.01, "asymmetry": 0.15, "Vzz_axis": "at 69° to its shortest bond (to C)", "isotope": "14N", "quadrupole_coupling_size_MHz": 2.97, "highest_NQR_line_MHz": 2.34}, "H1": {"Vzz_1e21_V_per_m2": 2.84, "asymmetry": 0.05, "isotope": "2H", "quadrupole_coupling_size_MHz": 0.196, "highest_NQR_line_MHz": 0.15}, "H2": {"Vzz_1e21_V_per_m2": 2.77, "asymmetry": 0.03, "isotope": "2H", "quadrupole_coupling_size_MHz": 0.192, "highest_NQR_line_MHz": 0.145}, "H3": {"Vzz_1e21_V_per_m2": 2.72, "asymmetry": 0.1, "isotope": "2H", "quadrupole_coupling_size_MHz": 0.188, "highest_NQR_line_MHz": 0.146}, "H4": {"Vzz_1e21_V_per_m2": 2.61, "asymmetry": 0.06, "isotope": "2H", "quadrupole_coupling_size_MHz": 0.181, "highest_NQR_line_MHz": 0.138}, "H5": {"Vzz_1e21_V_per_m2": 2.62, "asymmetry": 0.09, "isotope": "2H", "quadrupole_coupling_size_MHz": 0.181, "highest_NQR_line_MHz": 0.14}, "H6": {"Vzz_1e21_V_per_m2": 2.63, "asymmetry": 0.06, "isotope": "2H", "quadrupole_coupling_size_MHz": 0.182, "highest_NQR_line_MHz": 0.139}, "H7": {"Vzz_1e21_V_per_m2": 2.68, "asymmetry": 0.02, "isotope": "2H", "quadrupole_coupling_size_MHz": 0.185, "highest_NQR_line_MHz": 0.14}, "H8": {"Vzz_1e21_V_per_m2": 2.65, "asymmetry": 0.03, "isotope": "2H", "quadrupole_coupling_size_MHz": 0.183, "highest_NQR_line_MHz": 0.139}, "H9": {"Vzz_1e21_V_per_m2": 2.59, "asymmetry": 0.02, "isotope": "2H", "quadrupole_coupling_size_MHz": 0.179, "highest_NQR_line_MHz": 0.135}, "H10": {"Vzz_1e21_V_per_m2": 2.86, "asymmetry": 0.02, "isotope": "2H", "quadrupole_coupling_size_MHz": 0.197, "highest_NQR_line_MHz": 0.149}, "H11": {"Vzz_1e21_V_per_m2": 2.86, "asymmetry": 0.09, "isotope": "2H", "quadrupole_coupling_size_MHz": 0.198, "highest_NQR_line_MHz": 0.153}, "H12": {"Vzz_1e21_V_per_m2": 2.74, "asymmetry": 0.05, "isotope": "2H", "quadrupole_coupling_size_MHz": 0.189, "highest_NQR_line_MHz": 0.144}, "H13": {"Vzz_1e21_V_per_m2": 2.71, "asymmetry": 0.06, "isotope": "2H", "quadrupole_coupling_size_MHz": 0.188, "highest_NQR_line_MHz": 0.144}, "H14": {"Vzz_1e21_V_per_m2": 2.72, "asymmetry": 0.07, "isotope": "2H", "quadrupole_coupling_size_MHz": 0.188, "highest_NQR_line_MHz": 0.144}, "Fe": {"Vzz_1e21_V_per_m2": 4.32, "asymmetry": 0.24}, "C1": {"Vzz_1e21_V_per_m2": 3.24, "asymmetry": 0.14}, "C2": {"Vzz_1e21_V_per_m2": 2.39, "asymmetry": 1.0}, "C3": {"Vzz_1e21_V_per_m2": 2.94, "asymmetry": 0.29}, "C4": {"Vzz_1e21_V_per_m2": -2.79, "asymmetry": 0.89}, "C5": {"Vzz_1e21_V_per_m2": 3.91, "asymmetry": 0.05}, "C6": {"Vzz_1e21_V_per_m2": 2.11, "asymmetry": 0.65}, "C7": {"Vzz_1e21_V_per_m2": 2.91, "asymmetry": 0.21}, "C8": {"Vzz_1e21_V_per_m2": 3.06, "asymmetry": 0.16}, "C9": {"Vzz_1e21_V_per_m2": 2.94, "asymmetry": 0.18}, "C10": {"Vzz_1e21_V_per_m2": 1.95, "asymmetry": 0.55}, "C11": {"Vzz_1e21_V_per_m2": -6.76, "asymmetry": 0.05}, "C12": {"Vzz_1e21_V_per_m2": -6.53, "asymmetry": 0.14}, "O1": {"Vzz_1e21_V_per_m2": 1.09, "asymmetry": 0.48, "isotope": "17O", "quadrupole_coupling_size_MHz": 0.674, "highest_NQR_line_MHz": 0.194}, "O2": {"Vzz_1e21_V_per_m2": 1.22, "asymmetry": 0.06, "isotope": "17O", "quadrupole_coupling_size_MHz": 0.755, "highest_NQR_line_MHz": 0.226}, "S1": {"Vzz_1e21_V_per_m2": -21.8, "asymmetry": 0.88, "isotope": "33S", "quadrupole_coupling_size_MHz": 36.6, "highest_NQR_line_MHz": 20.5}, "S2": {"Vzz_1e21_V_per_m2": -20.2, "asymmetry": 0.95, "isotope": "33S", "quadrupole_coupling_size_MHz": 33.9, "highest_NQR_line_MHz": 19.3}}}, "structure": {"cell": {"a": 7.009, "b": 7.359, "c": 13.428, "alpha": 90.08, "beta": 95.41, "gamma": 109.66}, "sites": [["N", "2i", 0.1604, 0.0462, 0.172], ["N", "2i", 0.1783, 0.2672, 0.3351], ["H", "2i", 0.0217, 0.6925, -0.0064], ["H", "2i", -0.0054, 0.5237, 0.2258], ["H", "2i", 0.1011, 0.751, 0.7449], ["H", "2i", 0.0628, 0.467, 0.4], ["H", "2i", 0.1237, 0.9279, 0.656], ["H", "2i", 0.092, 0.1685, 0.4775], ["H", "2i", 0.1194, 0.8887, 0.3776], ["H", "2i", 0.2155, 0.7198, 0.2671], ["H", "2i", 0.2926, 0.9401, 0.4878], ["H", "2i", 0.3181, 0.3592, 0.9457], ["H", "2i", 0.3228, 0.9515, 0.0747], ["H", "2i", 0.3409, 0.1526, 0.8037], ["H", "2i", 0.3294, 0.5494, 0.3929], ["H", "2i", 0.3561, 0.2891, 0.4721], ["Fe", "2i", 0.3928, 0.2652, 0.2412], ["C", "2i", 0.0057, 0.7817, 0.0541], ["C", "2i", 0.0216, 0.9848, 0.7939], ["C", "2i", 0.028, 0.8498, 0.7126], ["C", "2i", 0.1732, 0.928, 0.0983], ["C", "2i", 0.1831, 0.2468, 0.9121], ["C", "2i", 0.155, 0.5634, 0.2544], ["C", "2i", 0.1966, 0.1304, 0.8338], ["C", "2i", 0.1824, 0.4694, 0.3522], ["C", "2i", 0.2197, 0.1848, 0.4328], ["C", "2i", 0.2555, -0.0032, 0.416], ["C", "2i", 0.4119, 0.5539, 0.6905], ["C", "2i", 0.4449, 0.7397, 0.8481], ["O", "2i", 0.2797, 0.4367, 0.6452], ["O", "2i", 0.3379, 0.7408, 0.908], ["S", "2i", 0.2934, 0.4992, 0.1589], ["S", "2i", 0.4719, 0.0418, 0.343]], "relaxed_in": "r²SCAN+rVV10", "starting_structure": "a measured one from the Crystallography Open Database"}, "ground_state": {"method": "r²SCAN+rVV10", "program": "dft", "energy_above_hull_meV_per_atom": 211, "magnetic_order": "none"}, "notes_on_the_results": {"notes": ["By Löwdin's projections, N1's p orbital along the axis of Vzz holds 1.49 electrons, and the two across it 1.21 each on average; N2's p orbital along the axis of Vzz holds 1.52 electrons, and the two across it 1.17 each on average. These counts move charge from anions to cations, so they compare only between sites with like neighbours, and to about 0.03 electron. In our tests such counts followed large changes of a gradient, but not always those of about 10%.", "Where the asymmetry is near 1, Vzz's sign and axis say little.", "The remaining notes are on the crystal's structure and ground state.", "Its volume ends 6% smaller than in the measured structure from which it began. The calculation leaves out thermal and zero-point expansion."]}, "run_times": {"this_property": ["r²SCAN+rVV10 single point with electric field gradients (66 atoms, 80 k-points): 55 s on 16 vCPUs (Intel Xeon).", "r²SCAN+rVV10 single point (66 atoms, 80 k-points): 47 s on 16 vCPUs (AMD EPYC).", "Together these used 27 vCPU-minutes."]}}